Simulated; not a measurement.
{"formula": "AgInO2", "space_group": "R-3m", "property": "point defect", "of": {"defect": "F on O's site"}, "method": {"name": "r²SCAN supercell at one k-point, searched from several starting structures in PBEsol, corrected for its size, and set against HSE06's band edges", "program": "VASP 6.6.1, with our DFT code for the band edges and the permittivity, and pydefect 0.10.1 for the correction", "known_error": "Twenty donors' levels were 0.15 eV from measured ones on average, but the seven deeper than 0.1 eV were 0.4 off and the worst 1.4; formation energies were 0.5 eV off for Schottky and Frenkel pairs, nearly all in halides, and a like calculation of neutral oxygen vacancies was 0.8 eV off."}, "notes": ["Charges from +1 to −1 were calculated, in a supercell of 64 atoms whose images lie 9.9 Å apart. There, at one k-point, VASP relaxed eight defect structures with PBEsol, and then, with r²SCAN, the best at each charge that the defect held. A relaxation stops, often at its first step in the second functional, once it is predicted to gain under 4 meV more in the first or 8 meV in the second, and that gain is counted. One that runs out of steps may have up to 50 meV left. The size correction (after Kumagai and Oba) uses a static permittivity of 7.4 to 9.0 by axis.", "A DX centre isn't ruled out, since the search has missed that deep state of charge −1 in other such donors. Only the nearest neighbours are listed, so longer bonds may be left out.", "The remaining notes are on the crystal's structure and ground state.", "r²SCAN puts Cu's and Ag's filled d levels too high, so such a compound's gap is typically 0.8 to 1.5 eV too narrow, and can close."], "caution": "Some of these results are doubtful; see the notes after them.", "values": {"host_band_gap_eV": 1.62, "stable_charges": [1, 0], "transition_levels": [{"charges": "+1/0", "above_valence_band_eV": 1.56, "below_conduction_band_eV": 0.06, "kind": "shallow donor"}], "formation_energy_with_fermi_level_at_valence_band_top_eV": {"+1": -0.18, "0": 1.37}, "formation_energy_with_fermi_level_in_mid_gap_eV": 0.62, "growth_for_these_energies": {"chemical_potentials_from_elements_at_0_K_eV": {"F": -2.63, "O": -0.69}, "in_equilibrium_with": ["elemental Ag", "solid In₂O₃ from the Materials Project", "solid InOF from the Materials Project"]}}, "structure": {"cell": {"a": 3.284, "c": 18.951}, "sites": [["Ag", "3a", 0, 0, 0], ["In", "3b", 0, 0, 0.5], ["O", "6c", 0, 0, 0.11]], "relaxed_in": "r²SCAN", "starting_structure": "a measured one from the Crystallography Open Database"}, "ground_state": {"method": "r²SCAN", "program": "our DFT code", "energy_above_hull_meV_per_atom": 0, "magnetic_order": "none"}, "notes_on_the_results": {"notes": ["Aligned by the mean electrostatic potential, HSE06's valence-band top lies 0.66 eV below r²SCAN's, and its conduction-band bottom 0.23 eV above r²SCAN's, whose gap is 0.73 eV with the supercell's settings. Unless it is said below, a deep level stays put while those edges move, so its depth changes by that edge's shift.", "The level (+1/0) is shallow: no deeper state of its electron was found by a search that began in PBEsol, and a hydrogen-like model with a calculated band mass of 0.32 free-electron masses binds it by roughly 0.062 eV.", "At a charge of +1, it has 1 Ag at 2.16 Å and 3 In at 2.30 Å, where O had 1 Ag at 2.08 Å and 3 In at 2.18 Å.", "By these energies the crystal can't form from O₂ at 1000 K and 1 bar (−1.10 eV for O), so the growth that needs the least of that gas is taken, whether or not it is the best.", "With the Fermi level less than 0.18 eV above the valence-band top its energy is below zero, so it would form until it had pushed the Fermi level back."]}, "run_times": {"this_property": ["Our DFT code, r²SCAN single point (4 atoms, 196 k-points): 3 s on 4 vCPUs (AMD EPYC).", "Our DFT code, HSE06 single point with band energies (4 atoms, 256 k-points, bands at 3 k-points): 82 s on 16 vCPUs (Intel Xeon).", "Our DFT code, r²SCAN single point with band energies (4 atoms, 432 k-points, bands at 4 k-points): 4 s on 4 vCPUs (Intel Xeon).", "Our DFT code, r²SCAN DFPT Γ-point phonons, permittivity and Born charges with their ground state (4 atoms, 256 k-points, 256-point k-mesh for the field's response in a reduced basis): 5.4 min on 4 vCPUs (Intel Xeon).", "pydefect, finite-size charge corrections, 7 runs: 2 to 3 s each on 4 vCPUs (AMD EPYC), summing to 17 s.", "Its runs, timed or not, include those on the perfect crystal, and any on an element, but not those behind its hull of competing phases."]}}